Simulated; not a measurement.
{"formula": "Ag5Zn2Ga12", "space_group": "C2/m", "property": "Bader charges", "method": {"name": "r²SCAN, with Bader's analysis of the density", "program": "our DFT code", "known_error": "In our tests on over 100 crystals, our DFT code's and VASP's mean charges of an element differed by 0.01 e in the median, and by about 0.3 e at most, in perchlorates, where our DFT code's match a calculation with all the electrons."}, "notes": ["Sites are numbered by element in the order of the structure's list, and are given only where an element's atoms differ by 0.05 e or more.", "A Bader charge is not an oxidation state: in a salt it's usually smaller, and in an alloy it also counts how the atoms share the space.", "Our own script averages the atoms' charges, and gives any maximum of the density on a bond between two like atoms of a non-metal or metalloid to those atoms.", "Electrons between the atoms, as in an electride, count as an atom's unless the density has a maximum there."], "structure": {"cell": {"a": 15.155, "b": 5.484, "c": 8.644, "beta": 100.96}, "sites": [["Ag", "2a", 0, 0, 0], ["Ag", "4i", 0.2991, 0, 0.109], ["Ag", "4i", 0.3731, 0, 0.6191], ["Zn", "4h", 0, 0.2562, 0.5], ["Ga", "4i", 0.0774, 0, 0.7425], ["Ga", "4i", 0.4788, 0, 0.1589], ["Ga", "8j", 0.1465, 0.2489, 0.1201], ["Ga", "8j", 0.2071, 0.2416, 0.6266]], "relaxed_in": "r²SCAN", "starting_structure": "a calculated one from the Alexandria database"}, "values": {"mean_charges_e": {"Ag": -0.39, "Zn": 0.16, "Ga": 0.14}, "charges_of_unlike_sites_e": {"Ag1": -0.41, "Ag2": -0.35, "Ag3": -0.43, "Ga1": 0.05, "Ga2": 0.16, "Ga3": 0.2, "Ga4": 0.11}, "mean_basin_volumes_Å3": {"Ag": 20.4, "Zn": 17.1, "Ga": 18.0}}, "ground_state": {"method": "r²SCAN", "program": "our DFT code", "energy_above_hull_meV_per_atom": 133, "magnetic_order": "none"}, "run_times": {"this_property": ["Our DFT code, r²SCAN single point with Bader charges (19 atoms, 288 k-points): 52 s on 16 vCPUs (Intel Xeon)."]}}